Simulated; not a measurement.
{"material": "amorphous SiO₂/largely crystalline HfO₂ with an oxide layer of 75% Ba and 25% Ti", "family": "dipole layers between amorphous silica and largely crystalline hafnia", "design": {"dopant": "Ba", "codopant": "Ti", "share": 25}, "added_cations_1e14_per_cm2": {"Ba": 5.44, "Ti": 1.81}, "method": "Learned potentials made this structure. NEP89 quenched the two films, and PET-MAD relaxed them, and then, with every mass set to 25 u, melted the middle of the stack at 5000 K, held it at 3200 K for 4.5 ps, cooled it to 1400 K in 9 ps and then to 100 K, and relaxed it. r²SCAN at 500 eV (PAW, Γ point, dipole correction) then relaxed it for up to 12 steps, towards 0.12 eV/Å. Atoms tagged 0 stayed where the potentials put them, and those tagged 2 moved as one body. The undoped stacks' and crystalline oxides' values were calculated beforehand in the DFT code, with the same PAW files. A threshold shift is the vacuum step of a blank, which is the same stack with a layer of HfO₂, less this stack's.", "check_against_measurements": "This method missed its check: for six elements, differences between mean shifts were 0.32 V off, where 0.25 was allowed and predicting no change gives 0.44. That supports a large change's direction, and not its size. The other quantities are unchecked. No measured shift was compared for Ba. Measured with Ti alone, in other stacks: about +0.25 V for 1 nm of its oxide (Maeng et al., Applied Physics Letters 96, 082905, 2010).", "limits": "There is no silicon channel, gate metal or fixed charge, and the layer was put at the interface by hand. The potentials have no explicit long-range electrostatics. PET-MAD's energies favour large dipoles more than r²SCAN's do, so it probably exaggerates differences between layers. The slab's free faces can set its gap. The melt's height is fixed by an assumed volume for each oxide, which the added thickness mostly repeats.", "note": "This is one small glass. Its step scatters from glass to glass by 0.6 to 1.2 V, depending on the layer, so only the mean of many is a prediction. A state's shares are as the DFT code divides it among the atoms, and another division would give other shares.", "zero_of_the_shifts": "The blank only adds HfO₂ to HfO₂, which should shift nothing, yet its vacuum step lies 0.26 ± 0.05 V from that of the stack with no layer, for an unknown cause. So the zero of these shifts is unsure by about that much, and those from the blank were mostly more negative than the measured ones.", "threshold_shift_of_all_cells_V": {"mean": -1.033, "standard_error": 0.081, "cells": 127, "mean_from_the_stack_with_no_layer": -0.768}, "r2SCAN": {"vacuum_step_hafnia_less_silica_eV": -0.154, "slab_gap_eV": 3.203, "highest_filled_state_shares": {"O": 0.93, "Si": 0.01, "Hf": 0.02, "Ba": 0.04, "Ti": 0.0}, "lowest_empty_state_shares": {"O": 0.22, "Si": 0.0, "Hf": 0.03, "Ba": 0.01, "Ti": 0.75}, "threshold_shift_V": -1.773, "largest_force_left_eV_per_angstrom": 0.092, "dopants": {"Ba": {"effective_coordination_number": 5.3, "oxygen_bond_angstrom": 2.704, "share_of_its_oxygens_on_Si": 0.46, "share_of_its_oxygens_on_Hf": 0.58}, "Ti": {"effective_coordination_number": 4.39, "oxygen_bond_angstrom": 1.88, "share_of_its_oxygens_on_Si": 0.0, "share_of_its_oxygens_on_Hf": 0.89}}, "Si_O_Si_bridges": 44, "oxygens_on_one_Si": 8, "O_O_bonds": 0}, "structure_from_the_learned_potentials": {"cell_angstrom": [10.5, 10.5, 29.0], "elements": "O O O O Si O O Si Si Si O O Si O O O O Si Si O O O O O Si Si O Si O O O O O Si Si Si O Si Si Si Si O O O O O O Si O O O O O O O O O O Si Si Si O O Si O O Si O O O Si O O O O O Hf O O Hf O O O O Hf O O O O O O O Hf O Hf O Hf O O Hf O O Hf Hf Hf Hf O Hf Hf O O Hf O O Hf O O O O O O Hf Hf O Hf O O O O O Hf Hf Hf O O Hf O Hf O O Hf O O O Ba O O O Ti O Ba O O O Ba O Ba O Ba Ba Ti O", "tags": "101101000001100010010001011001010111111110001101100101011110111010010001211112222122122111112211122211121112211212122121211121121212222212211222111111111111111111", "positions_angstrom": [[3.127, 7.2, 9.382], [8.428, 9.501, 7.21], [1.316, 2.501, 9.326], [0.605, 10.344, 15.401], [6.46, 1.243, 5.734], [6.634, 8.38, 11.814], [7.334, 5.438, 5.45], [0.918, 10.482, 6.248], [5.293, 10.36, 7.978], [8.407, 6.592, 5.909], [3.147, 2.494, 5.817], [9.474, 4.115, 12.102], [7.091, 7.417, 10.568], [2.041, 4.934, 5.787], [6.105, 4.55, 7.7], [6.341, 0.931, 7.326], [5.031, 10.328, 9.581], [0.314, 2.493, 8.06], [7.405, 8.448, 7.906], [1.525, 0.008, 10.024], [0.814, 1.424, 6.97], [8.409, 8.034, 5.078], [5.873, 8.886, 7.517], [4.466, 4.982, 10.053], [0.693, 5.272, 6.654], [4.536, 0.416, 11.009], [5.735, 1.342, 11.667], [3.574, 0.929, 5.862], [9.287, 2.164, 8.454], [5.34, 2.73, 9.414], [3.861, 0.274, 7.338], [3.331, 1.472, 10.922], [2.281, 0.068, 5.35], [0.585, 9.569, 9.063], [5.111, 8.338, 12.495], [10.499, 8.827, 15.12], [7.092, 3.592, 11.226], [1.544, 6.69, 9.369], [8.924, 1.164, 9.681], [7.895, 4.72, 12.122], [1.775, 1.544, 10.546], [7.872, 6.982, 7.401], [10.147, 10.115, 5.299], [5.003, 0.852, 5.064], [4.28, 9.685, 12.021], [0.643, 8.078, 9.68], [0.218, 3.897, 7.319], [6.418, 2.315, 10.532], [1.08, 2.213, 11.871], [9.927, 5.966, 5.884], [1.153, 6.205, 7.882], [5.763, 7.05, 9.737], [7.592, 0.254, 5.073], [4.296, 7.06, 11.847], [3.555, 4.084, 7.827], [7.338, 1.215, 9.77], [1.265, 7.889, 14.592], [7.945, 6.148, 11.179], [10.043, 2.567, 12.302], [6.264, 4.364, 6.068], [4.31, 6.573, 10.273], [9.644, 10.262, 9.387], [1.285, 5.748, 10.594], [4.898, 4.13, 8.741], [9.251, 1.576, 11.245], [6.743, 2.852, 5.619], [3.355, 4.049, 6.202], [9.394, 8.842, 13.891], [0.94, 9.397, 7.452], [4.732, 4.597, 5.513], [8.635, 9.6, 5.601], [7.824, 8.378, 9.5], [4.56, 9.481, 22.121], [4.25, 7.598, 16.546], [9.787, 7.979, 16.343], [5.829, 0.74, 20.21], [7.009, 2.531, 19.884], [7.329, 0.735, 23.881], [2.031, 9.479, 21.915], [0.789, 2.481, 23.503], [7.328, 7.737, 23.892], [8.386, 5.96, 18.15], [7.328, 4.23, 23.887], [4.885, 4.235, 23.929], [0.026, 1.97, 15.779], [4.885, 7.729, 23.932], [4.564, 2.483, 22.116], [8.436, 7.691, 20.228], [8.369, 0.731, 20.206], [8.458, 4.31, 20.249], [3.172, 4.137, 20.217], [3.128, 7.759, 20.239], [6.034, 2.482, 23.51], [9.807, 9.481, 22.124], [9.663, 4.251, 18.324], [9.7, 3.802, 16.309], [4.503, 4.343, 18.643], [4.887, 0.734, 23.932], [7.28, 5.99, 21.932], [6.032, 9.481, 23.513], [4.31, 4.142, 16.509], [0.63, 7.703, 19.93], [9.52, 0.629, 18.464], [0.784, 5.982, 23.506], [1.726, 2.37, 19.721], [1.72, 9.488, 19.78], [5.547, 2.399, 18.371], [3.446, 7.731, 22.401], [6.028, 5.982, 23.513], [0.396, 2.172, 17.941], [3.111, 2.203, 18.165], [8.693, 7.733, 22.414], [3.13, 5.962, 18.395], [7.278, 9.483, 21.928], [7.116, 6.006, 19.78], [4.563, 5.984, 22.113], [10.141, 4.235, 23.934], [4.702, 1.36, 15.725], [2.082, 7.735, 23.879], [5.925, 4.28, 20.093], [9.809, 5.985, 22.12], [1.712, 5.96, 19.803], [7.0, 9.454, 19.82], [3.205, 0.754, 20.265], [3.449, 4.233, 22.398], [0.602, 0.751, 20.061], [5.71, 5.939, 18.198], [2.035, 2.484, 21.915], [5.54, 9.696, 18.307], [2.082, 4.228, 23.872], [4.365, 7.823, 18.509], [3.451, 0.732, 22.398], [8.697, 4.234, 22.412], [10.142, 0.733, 23.932], [9.811, 2.485, 22.12], [0.787, 9.479, 23.505], [0.437, 5.975, 18.102], [8.699, 0.733, 22.41], [2.082, 0.73, 23.869], [3.117, 9.61, 18.31], [9.696, 7.767, 18.394], [2.033, 5.988, 21.919], [10.14, 7.73, 23.936], [7.284, 2.487, 21.926], [0.081, 6.987, 12.314], [1.96, 2.629, 15.441], [9.696, 2.073, 13.795], [0.655, 4.11, 19.774], [4.541, 0.698, 18.885], [0.308, 9.541, 18.276], [2.039, 5.856, 16.054], [5.362, 8.421, 14.045], [7.365, 5.023, 13.575], [5.904, 7.736, 19.933], [6.622, 6.82, 15.738], [8.28, 9.383, 18.296], [3.274, 9.605, 15.401], [8.897, 0.981, 16.449], [7.801, 0.02, 13.473], [7.053, 2.822, 16.126], [3.519, 2.515, 16.338], [8.292, 2.628, 18.37]]}, "structure_after_r2SCAN": {"cell_angstrom": [10.5, 10.5, 29.0], "elements": "O O O O Si O O Si Si Si O O Si O O O O Si Si O O O O O Si Si O Si O O O O O Si Si Si O Si Si Si Si O O O O O O Si O O O O O O O O O O Si Si Si O O Si O O Si O O O Si O O O O O Hf O O Hf O O O O Hf O O O O O O O Hf O Hf O Hf O O Hf O O Hf Hf Hf Hf O Hf Hf O O Hf O O Hf O O O O O O Hf Hf O Hf O O O O O Hf Hf Hf O O Hf O Hf O O Hf O O O Ba O O O Ti O Ba O O O Ba O Ba O Ba Ba Ti O", "tags": "101101000001100010010001011001010111111110001101100101011110111010010001211112222122122111112211122211121112211212122121211121121212222212211222111111111111111111", "positions_angstrom": [[3.191, 7.21, 9.292], [8.428, 9.501, 7.21], [1.331, 2.504, 9.31], [0.512, 10.123, 15.186], [6.46, 1.243, 5.734], [6.625, 8.356, 11.749], [7.334, 5.438, 5.45], [0.918, 10.482, 6.248], [5.293, 10.36, 7.978], [8.407, 6.592, 5.909], [3.147, 2.494, 5.817], [9.443, 4.071, 12.032], [7.096, 7.386, 10.53], [2.041, 4.934, 5.787], [6.105, 4.55, 7.7], [6.341, 0.931, 7.326], [4.999, 10.316, 9.571], [0.314, 2.493, 8.06], [7.405, 8.448, 7.906], [1.528, 0.015, 9.998], [0.814, 1.424, 6.97], [8.409, 8.034, 5.078], [5.873, 8.886, 7.517], [4.479, 4.966, 10.058], [0.693, 5.272, 6.654], [4.524, 0.408, 11.007], [5.744, 1.328, 11.619], [3.574, 0.929, 5.862], [9.287, 2.164, 8.454], [5.309, 2.692, 9.353], [3.861, 0.274, 7.338], [3.315, 1.462, 10.948], [2.281, 0.068, 5.35], [0.601, 9.549, 9.062], [5.125, 8.324, 12.442], [10.411, 8.614, 14.868], [7.114, 3.549, 11.046], [1.618, 6.695, 9.34], [8.899, 1.104, 9.614], [7.853, 4.638, 12.019], [1.766, 1.545, 10.541], [7.872, 6.982, 7.401], [10.147, 10.115, 5.299], [5.003, 0.852, 5.064], [4.269, 9.665, 12.0], [0.699, 8.059, 9.672], [0.218, 3.897, 7.319], [6.416, 2.247, 10.438], [1.037, 2.199, 11.848], [9.927, 5.966, 5.884], [1.153, 6.205, 7.882], [5.782, 7.015, 9.684], [7.592, 0.254, 5.073], [4.299, 7.053, 11.802], [3.555, 4.084, 7.827], [7.31, 1.129, 9.675], [1.187, 7.676, 14.38], [7.921, 6.097, 11.135], [9.973, 2.503, 12.21], [6.264, 4.364, 6.068], [4.324, 6.563, 10.234], [9.648, 10.216, 9.333], [1.442, 5.713, 10.542], [4.898, 4.13, 8.741], [9.228, 1.551, 11.13], [6.743, 2.852, 5.619], [3.355, 4.049, 6.202], [9.379, 8.687, 13.587], [0.94, 9.397, 7.452], [4.732, 4.597, 5.513], [8.635, 9.6, 5.601], [7.844, 8.357, 9.483], [4.361, 9.161, 21.756], [4.037, 7.252, 16.209], [9.603, 7.736, 16.004], [5.639, 0.413, 19.854], [6.83, 2.211, 19.518], [7.13, 0.415, 23.516], [1.832, 9.159, 21.55], [0.59, 2.161, 23.138], [7.13, 7.417, 23.528], [8.188, 5.667, 17.785], [7.129, 3.91, 23.522], [4.686, 3.915, 23.564], [-0.072, 1.735, 15.542], [4.686, 7.409, 23.567], [4.365, 2.163, 21.751], [8.239, 7.389, 19.855], [8.172, 0.413, 19.841], [8.266, 4.01, 19.881], [2.986, 3.795, 19.857], [2.93, 7.428, 19.87], [5.835, 2.162, 23.145], [9.608, 9.161, 21.759], [9.482, 3.978, 18.019], [9.562, 3.559, 16.017], [4.32, 4.01, 18.303], [4.688, 0.414, 23.567], [7.081, 5.67, 21.567], [5.833, 9.161, 23.148], [4.217, 3.866, 16.15], [0.438, 7.402, 19.598], [9.333, 0.32, 18.127], [0.584, 5.662, 23.141], [1.559, 2.065, 19.366], [1.534, 9.184, 19.432], [5.39, 2.075, 18.009], [3.247, 7.411, 22.036], [5.829, 5.662, 23.148], [0.248, 1.862, 17.618], [2.957, 1.934, 17.77], [8.494, 7.413, 22.049], [2.946, 5.616, 18.046], [7.079, 9.163, 21.563], [6.919, 5.696, 19.429], [4.364, 5.664, 21.748], [9.942, 3.915, 23.569], [4.606, 1.137, 15.296], [1.883, 7.415, 23.514], [5.738, 3.955, 19.737], [9.61, 5.665, 21.755], [1.525, 5.659, 19.454], [6.81, 9.138, 19.455], [3.012, 0.451, 19.886], [3.25, 3.913, 22.033], [0.411, 0.452, 19.71], [5.52, 5.626, 17.865], [1.836, 2.164, 21.55], [5.36, 9.379, 17.926], [1.883, 3.908, 23.507], [4.171, 7.484, 18.167], [3.252, 0.412, 22.033], [8.498, 3.914, 22.048], [9.943, 0.413, 23.567], [9.612, 2.165, 21.755], [0.588, 9.159, 23.14], [0.252, 5.695, 17.764], [8.5, 0.413, 22.045], [1.883, 0.41, 23.504], [2.936, 9.284, 17.96], [9.524, 7.465, 18.065], [1.834, 5.668, 21.554], [9.941, 7.41, 23.572], [7.085, 2.167, 21.561], [0.012, 6.795, 12.206], [1.822, 2.451, 15.104], [9.54, 1.954, 13.645], [0.478, 3.806, 19.429], [4.372, 0.384, 18.524], [0.125, 9.233, 17.942], [1.918, 5.538, 15.692], [5.421, 8.404, 13.983], [7.247, 4.849, 13.457], [5.709, 7.429, 19.576], [6.534, 6.574, 15.524], [8.089, 9.091, 17.921], [3.156, 9.362, 15.189], [8.728, 0.713, 16.076], [7.687, -0.171, 13.71], [6.93, 2.713, 15.756], [3.414, 2.258, 15.949], [8.135, 2.319, 18.023]]}, "run_times": ["melt and quench of 2 cells with the learned potential PET-MAD, 64 runs (162 atoms): 2,388 to 5,431 s each on 4 vCPUs (AMD EPYC, Intel Xeon).", "r²SCAN relaxation, 127 runs (162 atoms): 102 to 823 s each on 16 vCPUs (AMD EPYC, Intel Xeon).", "HSE06 single point, 4 runs (162 atoms): 502 to 1,070 s each on 16 vCPUs (AMD EPYC, Intel Xeon)."]}